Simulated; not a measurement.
{"formula": "Ta7Nb3", "space_group": "P2_1/m", "property": "electric field gradients and quadrupole couplings", "method": {"name": "r²SCAN", "program": "dft", "known_error": "In our tests on 74 crystals, 83 quadrupole couplings of various elements lay typically 10% from the measured ones, and within 25% four times in five, though small ones can be far off."}, "notes": ["Spin–orbit coupling is left out, which can move the gradients at and beside Ta. In our tests it moved some heavy elements' by next to nothing, and Bi's in Bi₂Se₃ by over half."], "caution": "Some of these results are doubtful; see the notes after them.", "structure": {"cell": {"a": 8.103, "b": 4.67, "c": 9.911, "beta": 105.9}, "sites": [["Ta", "2e", 0.0502, 0.25, 0.4001], ["Ta", "2e", 0.1525, 0.25, 0.7011], ["Ta", "2e", 0.3507, 0.25, 0.3004], ["Ta", "2e", 0.5501, 0.25, 0.9008], ["Ta", "2e", 0.7484, 0.25, 0.4979], ["Ta", "2e", 0.8511, 0.25, 0.7972], ["Ta", "2e", 0.9485, 0.25, 0.0994], ["Nb", "2e", 0.2474, 0.25, 0.0019], ["Nb", "2e", 0.4511, 0.25, 0.6005], ["Nb", "2e", 0.6504, 0.25, 0.1999]], "relaxed_in": "r²SCAN", "starting_structure": "a guess, made by putting other elements into another crystal's structure, and relaxing or resizing it with learned potentials"}, "values": {"sites": null}, "ground_state": {"method": "r²SCAN", "program": "dft", "energy_above_hull_meV_per_atom": 9, "magnetic_order": "none"}, "notes_on_the_results": {"notes": ["The gradients are for atoms at rest. Vzz is the tensor's principal value of largest size, in 10²¹ V/m², and η its asymmetry. C_Q is the size of eQVzz/h, for ⁹³Nb, which has spin 9/2 and Q = −320 mb (Stone, IAEA, INDC(NDS)-0833, 2021). A site's number counts its element's sites in the structure's order. None is given as a value, since a gradient at Nb didn't settle.", "The gradient at Nb1 didn't settle, since its Vzz of about −0.32 changes by 0.15 on a coarser mesh of k-points.", "At Nb2, Vzz = −0.85 at 55° to its shortest bond (to Ta) and η = 0.38, so ⁹³Nb has C_Q = 6.57 MHz and its highest NQR line at 1.08 MHz. A coarser mesh of k-points changes it by 17%.", "The gradient at Nb3 didn't settle, since its Vzz of about −0.51 changes by 0.17 on a coarser mesh of k-points.", "By Löwdin's projections, Nb2's d orbitals hold 4.43 electrons, and dxy + dx²−y² − (dxz + dyz)/2 − dz² is +0.03, with z along the axis of Vzz. These counts move charge from anions to cations, so they compare only between sites with like neighbours, and to about 0.03 electron. A positive imbalance makes Vzz more positive, but uneven p orbitals, which aren't counted, often outweigh it.", "Vzz at other sites: Ta1 +1.24, Ta2 +0.92, Ta3 +2.28, Ta4 −3.68, Ta5 +0.46, Ta6 +0.67, Ta7 +3.32 (with η = 0.89, so of unsure sign). Vzz at Ta1, Ta2, Ta5 and Ta6 is unsure, since it changes much with the k-points.", "At another element's site that isn't called unsure, a coarser mesh of k-points may change the gradient by up to a quarter, or by 0.04 × 10²¹ V/m² where it is small."]}, "run_times": {"this_property": ["r²SCAN single point with electric field gradients, 2 runs (20 atoms): 46 s (240 k-points) and 54 s (540 k-points) on 16 vCPUs (Intel Xeon).", "r²SCAN single point (20 atoms, 240 k-points): 58 s on 16 vCPUs (Intel Xeon).", "Together these used 42 vCPU-minutes."]}}